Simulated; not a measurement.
{"formula": "C14H12Ag2N8S2", "space_group": "Aea2", "property": "point defect", "of": {"defect": "S vacancy"}, "method": {"name": "r²SCAN+rVV10 supercell at one k-point, searched from several starting structures in PBEsol, corrected for its size, and set against HSE06's band edges", "program": "VASP 6.6.1, with our DFT code for the band edges and the permittivity, and pydefect 0.10.1 for the correction", "known_error": "Seven anion vacancies' levels were 0.6 eV from measured ones on average; formation energies were 0.5 eV off for Schottky and Frenkel pairs, nearly all in halides, and a like calculation of neutral oxygen vacancies was 0.8 eV off."}, "notes": ["The remaining notes are on the crystal's structure and ground state.", "r²SCAN+rVV10 puts Cu's and Ag's filled d levels too high, so such a compound's gap is typically 0.6 to 1.1 eV too narrow, and can close."], "caution": "Some of these results are doubtful; see the notes after them.", "structure": {"cell": {"a": 12.312, "b": 21.128, "c": 6.595}, "sites": [["Ag", "8b", 0.2194, 0.2375, -0.0183], ["C", "8b", 0.0303, 0.2167, 0.3424], ["C", "8b", 0.0992, 0.4238, 0.6109], ["C", "8b", 0.1241, 0.3623, 0.553], ["C", "8b", 0.1347, 0.496, 0.1491], ["C", "8b", 0.1598, 0.059, 0.7381], ["C", "8b", 0.1953, 0.3853, 0.078], ["C", "8b", 0.2208, 0.4485, 0.1238], ["N", "8b", 0.0396, 0.4782, 0.0889], ["N", "8b", 0.0504, 0.2548, 0.8632], ["N", "8b", 0.1759, 0.4669, 0.6461], ["N", "8b", 0.2277, 0.3428, 0.5415], ["H", "8b", 0.0153, 0.4383, 0.631], ["H", "8b", 0.0614, 0.3282, 0.5173], ["H", "8b", 0.1096, 0.0952, 0.6666], ["H", "8b", 0.1115, 0.3696, 0.0712], ["H", "8b", 0.1421, 0.059, 0.9008], ["H", "8b", 0.2457, 0.0695, 0.7204], ["S", "8b", 0.1403, 0.1741, 0.3028]], "relaxed_in": "r²SCAN+rVV10", "starting_structure": "a measured one from the Crystallography Open Database"}, "values": {"host_band_gap_eV": 2.56, "stable_charges": [0], "transition_levels": [], "formation_energy_with_fermi_level_at_valence_band_top_eV": {"0": 0.81}, "formation_energy_with_fermi_level_in_mid_gap_eV": 0.81, "growth_for_these_energies": {"chemical_potentials_from_elements_at_0_K_eV": {"S": -0.09}, "in_equilibrium_with": ["the phases into which the crystal would decompose, in its place", "elemental C", "solid C₃H₆N₆", "solid (NH₄)₂S₅ from the Materials Project", "solid (NH₄)₂S from OQMD"]}}, "ground_state": {"method": "r²SCAN+rVV10", "program": "our DFT code", "energy_above_hull_meV_per_atom": 279, "magnetic_order": "none"}, "notes_on_the_results": {"notes": ["Charges from +2 to −2 were calculated, in a supercell of 152 atoms whose images lie 11.1 Å apart. There, at one mean-value k-point, away from Γ, VASP relaxed seven defect structures with PBEsol, and then, with r²SCAN+rVV10, the best at each charge that the defect held. A relaxation stops, often at its first step in the second functional, once it is predicted to gain under 4 meV more in the first or 8 meV in the second, and that gain is counted. One that runs out of steps may have up to 50 meV left. The size correction (after Kumagai and Oba) uses a static permittivity taken as 4.1 to 5.2 by axis. In our DFT code's perturbation theory with r²SCAN a polar vibration is too near zero in frequency to fix the permittivity, and that vibration is taken as real and very soft.", "Aligned by the mean electrostatic potential, HSE06's valence-band top lies 0.50 eV below r²SCAN+rVV10's, and its conduction-band bottom 0.42 eV above r²SCAN+rVV10's, whose gap is 1.63 eV with the supercell's settings. Unless it is said below, a deep level stays put while those edges move, so its depth changes by that edge's shift.", "The defect is neutral at every Fermi level, with no level in the gap.", "At a charge of 0, its nearest C (at first 1.65 Å away) moves about 0.35 Å inwards.", "By these energies the crystal can't form from H₂ and N₂ at 1000 K and 1 bar (−0.71 eV for H and −1.03 eV for N), so, of the growths that its competing phases allow, the one that needs the least of those gases is taken, whether or not it is the best. These energies put the crystal 279 meV per atom above its competing phases of other formulas, so it is taken as level with them, which narrows the chemical potentials' range or fixes them.", "No growth is in equilibrium with so unstable a crystal. Its own atoms' chemical potentials are on average 0.28 eV higher than those that are used, and one element's may be many times that, which would shift the formation energies, but not the levels.", "HSE06 often makes so wide a gap too narrow, by a few tenths of an eV or, in the widest, by over 2 eV, so levels may lie further from one edge or both than is given, and one just inside the true gap may be missed. The edges' error also passes into the formation energies of charged states, and of those with a shallow or localised carrier.", "The remaining notes are on the crystal's structure and ground state.", "Its volume ends 8% smaller and its cell's c ends 6% shorter than in the measured structure from which it began."]}, "run_times": {"this_property": ["Our DFT code, r²SCAN single point, 2 runs (76 atoms): 12 s (12 k-points) and 24 s (48 k-points) on 16 vCPUs (AMD EPYC).", "Our DFT code, r²SCAN single point with band energies, 3 runs (76 atoms): from 19 s (12 k-points, bands at 9 k-points) to 30 s (12 k-points, bands at 35 k-points) on 16 vCPUs, summing to 78 s.", "Our DFT code, HSE06 single point (76 atoms, 12 k-points): 3.8 min on 32 vCPUs (Intel Xeon).", "Our DFT code, r²SCAN DFPT Γ-point phonons, permittivity and Born charges with their ground state (76 atoms, 24 k-points, further k-points of its own for the field's response): 14 min on 16 vCPUs (Intel Xeon).", "pydefect, finite-size charge corrections, 6 runs: 2 to 4 s each on 4 vCPUs (Intel Xeon), summing to 15 s.", "Its runs, timed or not, include those on the perfect crystal, and any on an element, but not those behind its hull of competing phases."]}}